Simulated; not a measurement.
{"formula": "Ba5Y", "space_group": "P4/mmm", "property": "a calculation that gave no result", "of": {"calculation": "a calculation of field gradients", "settings": {"element": "Ba", "spin_orbit": false}}, "method": {"name": "a calculation of field gradients, for the crystal as relaxed in r²SCAN", "program": "dft"}, "notes": ["The remaining notes are on the crystal's structure and ground state.", "r²SCAN can give a metal moments that are too large, or that the real one lacks, and can choose the wrong order."], "caution": "The crystal's structure or ground state is in some doubt; see the notes after the results.", "structure": {"cell": {"a": 4.32, "c": 19.178}, "sites": [["Ba", "1a", 0, 0, 0], ["Ba", "2g", 0, 0, 0.3677], ["Ba", "2h", 0.5, 0.5, 0.1826], ["Y", "1d", 0.5, 0.5, 0.5]], "relaxed_in": "r²SCAN", "starting_structure": "a calculated one from the Alexandria database"}, "ground_state": {"method": "r²SCAN", "program": "dft", "energy_above_hull_meV_per_atom": 114, "magnetic_order": "ferromagnetic", "kind_of_order_is_decided_in_this_method": false}, "notes_on_the_results": {"notes": ["The electrons settled in another state when they were calculated again.", "The remaining notes are on the crystal's structure and ground state.", "The magnetic order is undecided, since the lowest states are too close to rank with confidence.", "A distortion to a lower symmetry shifts atoms by up to 0.08 Å, which is averaged out in the structure that is given."]}, "run_times": {"this_calculation": ["r²SCAN single point with electric field gradients, with its SCF unconverged (24 atoms, 225 k-points, spin-polarised): 22 min on 16 vCPUs (Intel Xeon).", "r²SCAN single point with electric field gradients, 2 runs (24 atoms, 225 k-points, spin-polarised): 49 to 76 min each on 32 vCPUs (Intel Xeon).", "Together these used 72 vCPU-hours."]}}